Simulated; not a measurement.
{"formula": "Zr2Ru6C", "space_group": "Fm-3m", "property": "band gap", "method": {"name": "HSE06, without phonons or spin–orbit coupling", "program": "dft", "known_error": "In our tests HSE06 closed several narrow gaps, of up to 0.3 eV, and an optical one of 0.75 eV. A zero can also be false where the real crystal has a lower symmetry."}, "structure": {"cell": {"a": 7.988}, "sites": [["Zr", "8c", 0.25, 0.25, 0.25], ["Ru", "24e", 0.2571, 0, 0], ["C", "4a", 0, 0, 0]], "relaxed_in": "r²SCAN", "starting_structure": "a calculated one, made by putting other elements into a structure from the Materials Project or the Crystallography Open Database and relaxing it with the learned potential PET-OMat"}, "values": {"band_gap_eV": 0.0}, "ground_state": {"method": "r²SCAN", "program": "dft", "energy_above_hull_meV_per_atom": 44, "band_gap_eV": 0.0, "magnetic_order": "none"}, "run_times": {"this_property": ["HSE06 single point with band energies (9 atoms, 5×5×5 k-mesh, bands at 7 k-points): 18 s on 16 vCPUs (AMD EPYC)."]}}